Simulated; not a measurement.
{"formula": "Zr2Ni2InSb", "space_group": "I-42d", "property": "Bader charges", "method": {"name": "r²SCAN, with Bader's analysis of the density", "program": "our DFT code", "known_error": "In our tests on over 100 crystals, our DFT code's and VASP's mean charges of an element differed by 0.01 e in the median, and by about 0.3 e at most, in perchlorates, where our DFT code's match a calculation with all the electrons."}, "notes": ["A Bader charge is not an oxidation state: in a salt it's usually smaller, and in an alloy it also counts how the atoms share the space.", "Our own script averages the atoms' charges, and gives any maximum of the density on a bond between two like atoms of a non-metal or metalloid to those atoms.", "The values leave out spin–orbit coupling.", "The remaining notes are on the crystal's structure and ground state.", "In an intermetallic compound, boride, carbide or silicide of a transition metal, the gap in r²SCAN can be too wide as well as too narrow."], "values": {"mean_charges_e": {"Zr": 1.55, "Ni": -1.09, "In": -0.32, "Sb": -0.59}, "mean_basin_volumes_Å3": {"Zr": 15.2, "Ni": 17.2, "In": 23.1, "Sb": 26.2}}, "structure": {"cell": {"a": 6.107, "c": 12.239}, "sites": [["Zr", "8c", 0, 0, 0.2459], ["Ni", "8d", 0.2598, 0.25, 0.125], ["In", "4a", 0, 0, 0], ["Sb", "4b", 0, 0, 0.5]], "relaxed_in": "r²SCAN", "starting_structure": "a calculated one from the Open Quantum Materials Database"}, "ground_state": {"method": "r²SCAN", "program": "our DFT code", "energy_above_hull_meV_per_atom": 0, "magnetic_order": "none"}, "run_times": {"this_property": ["Our DFT code, r²SCAN single point with Bader charges (12 atoms, 200 k-points): 50 s on 4 vCPUs (AMD EPYC)."]}}